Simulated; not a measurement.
{"formula": "Cu2VGe", "space_group": "P4/mmm", "property": "magnetic moments under pressure", "method": {"name": "r²SCAN, from cells of slightly less and more volume with the shape and atoms relaxed, at 0 K", "program": "dft", "known_error": "In our tests of r²SCAN on three strongly magnetic metals, the net moment's fall with pressure was within 12% of the measured one in two of them, but three times too small in YFe₂, and in 29 crystals whose d ln m/d ln V was 1 or more, another meta-GGA found no magnetic order in half, and typically differed by a factor of two in the rest."}, "notes": ["The remaining notes are on the crystal's structure and ground state.", "r²SCAN can give a metal moments that are too large, or that the real one lacks, and can choose the wrong order."], "caution": "The crystal's structure or ground state is in some doubt; see the notes after the results.", "values": {"log_moment_slope_with_log_volume": 4.82, "hydrostatic_bulk_modulus_GPa": 133}, "structure": {"cell": {"a": 3.625, "c": 3.929}, "sites": [["Cu", "2e", 0, 0.5, 0.5], ["V", "1a", 0, 0, 0], ["Ge", "1c", 0.5, 0.5, 0]], "relaxed_in": "r²SCAN", "starting_structure": "a calculated one from the Alexandria database"}, "ground_state": {"method": "r²SCAN", "program": "dft", "energy_above_hull_meV_per_atom": 95, "magnetic_order": "antiferromagnetic"}, "notes_on_the_results": {"notes": ["With 2% less and more volume (steps of 0.02 in ln V), and the shape and atoms relaxed, in the same magnetic order, the pressure changes by +2.80 and −2.53 GPa, which is a bulk modulus of 133 GPa. Each 1% of volume changes a by 0.31% and c by 0.37%.", "The integral of the spin density's size, which is 0.44 μB per atom, changes by −10.04% when squeezed and by +9.23% when stretched, so d ln m/d ln V is 4.82.", "The remaining notes are on the crystal's structure and ground state.", "In its magnetic order, a distortion strains the crystal by up to 0.3%, which is averaged out in the structure that is given."]}, "run_times": {"this_property": ["r²SCAN relaxation in a fixed cell, 6 runs (8 atoms, 900 k-points, spin-polarised, 1 step): 24 to 33 s each on 16 vCPUs (Intel Xeon), summing to 2.8 min."]}}